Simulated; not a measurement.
{"material": "amorphous Sb₃₉Ge₁₉Te₂₄Se₁₈", "family": "selector and phase-change alloys", "design": {"base": "Sb", "second": "Ge", "second_percent": 19, "third": "Se", "third_percent": 18, "fourth": "Te", "fourth_percent": 24}, "nominal_atomic_percent": {"Ge": 19.0, "Sb": 39.0, "Se": 18.0, "Te": 24.0}, "method": "One cell of this glass, which learned potentials quenched from the melt and DFT then relaxed. One cell's values scatter about the glass's. The melts were cooled under a load, which was chosen to bring six trial glasses near their measured densities. So fast a quench leaves more disorder than a real glass has, and the composition may really crystallise or unmix. VASP then calculated the cells in r²SCAN+rVV10 at one k-point, without spin. A cell counts as relaxed if no force is over 0.15 eV/Å. A learned potential proposes how the ions follow a strain or a field, and directions in which it slides are pinned. That can leave one cell's modulus a fifth too high. The moduli are Voigt's averages, an upper bound. Neighbours are counted within 0.4 Å of the sum of their covalent radii but not across four-membered rings, and their means are over the atoms. The mean bond length averages each kind of bond's median. The formation energy is from the elements' crystals and molecules, whose runs had their own cutoff and k-meshes, with no correction. The electrons' responses are plain r²SCAN's. The spectrum is of independent electrons on a finer mesh, with the empty bands raised by HSE06's shift. Tauc's line is fitted where α is 100,000 to 400,000 per cm. The index is at 1550 nm, from that spectrum alone. The index leaves out the defects' absorption, below the Tauc gap or under 0.25 eV in r²SCAN. A nearly gapless cell's index can be a fifth from the others'.", "check_against_measurements": {"summary": "Against measurements on chalcogenide films and glasses, this method's mean error, and its root-mean-square error in a change, were: density 3% low and 4% (32 cases, and 1 with no value); Young's modulus 14% low and 20% (32 cases); index 7% high and 11% (18 cases); dielectric constant κ 4% high and 24% (8 cases, and 2 with no value); Tauc gap 22% low and 29% (27 cases). Over amorphous materials of all sorts, they were 1% high and 2% for 50 bond lengths, and 1% high and 13% for 53 coordination numbers. Between like materials the Tauc gap did no better than predicting no change. There were too few cases to judge dielectric constant κ. No formation energy or thermal conductivity was compared.", "properties": {"density": {"bar": "met", "least_change_taken_as_resolved": "10%"}, "Young's modulus": {"bar": "missed, with an error in a change of 20%, against a bar of 13% and 44% for predicting no change", "least_change_taken_as_resolved": "22%"}, "refractive index": {"bar": "missed, with an error in a change of 11%, against a bar of 3.5% and 22% for predicting no change", "least_change_taken_as_resolved": "13%"}, "mean bond length": {"bar": "missed, with an error in a change of 2.7% among films, against a bar of 2% and 22% for predicting no change", "least_change_taken_as_resolved": "4%"}, "mean coordination number": {"bar": "missed, with an error in a change of 13% (15% among films), against a bar of 10% and 69% for predicting no change", "least_change_taken_as_resolved": "17%"}}, "failed": {"Tauc gap, between like materials": "an error in a change of 29%, against a bar of 9% and 24% for predicting no change"}}, "atoms_in_the_cell": {"Ge": 19, "Sb": 40, "Se": 18, "Te": 24}, "density_g_per_cm3": 5.575, "youngs_modulus_gpa": 25.575, "mean_coordination": 2.891, "mean_bond_length_angstrom": 2.75, "formation_energy_ev_per_atom": 0.003, "refractive_index": 4.646, "tauc_gap_ev": 0.552, "bulk_modulus_gpa": 19.77, "shear_modulus_gpa": 9.956, "hse06_gap_between_levels_at_gamma_ev": 0.683, "failures": ["It gave no response to a field. The electrons didn't reach self-consistency."], "structure_from_the_learned_potential": {"cubic_cell_side_angstrom": 14.536, "positions_angstrom": {"Ge": [[11.651, 6.595, 0.777], [1.051, 8.606, 7.795], [0.892, 4.13, 4.203], [8.614, 8.693, 0.979], [3.391, 3.567, 3.753], [0.658, 6.903, 2.2], [12.009, 7.107, 8.581], [13.899, 2.704, 12.419], [11.187, 1.966, 12.149], [7.488, 3.29, 9.125], [13.719, 10.126, 8.35], [12.34, 13.422, 12.083], [14.379, 8.132, 13.642], [12.647, 10.046, 10.579], [11.272, 12.759, 8.444], [2.07, 0.697, 2.246], [6.746, 4.947, 5.394], [6.598, 4.449, 11.226], [3.501, 11.801, 2.668]], "Sb": [[2.136, 3.024, 12.728], [2.285, 13.872, 8.28], [5.026, 9.96, 1.492], [3.373, 11.649, 6.775], [2.734, 5.14, 14.523], [5.192, 13.623, 3.56], [5.128, 13.66, 14.145], [8.528, 5.486, 12.797], [11.785, 12.484, 4.24], [0.303, 5.605, 10.817], [5.863, 1.071, 9.831], [7.24, 10.495, 4.905], [2.9, 6.302, 5.893], [12.923, 3.51, 8.554], [5.104, 7.932, 6.984], [3.853, 0.455, 11.898], [12.177, 10.405, 0.748], [3.372, 9.535, 8.71], [11.033, 3.372, 3.688], [4.297, 10.987, 13.409], [7.925, 13.559, 9.844], [7.13, 11.829, 2.285], [14.461, 6.117, 8.016], [9.612, 5.829, 8.165], [2.629, 4.033, 10.097], [10.829, 7.649, 4.519], [6.458, 9.526, 12.068], [8.005, 3.015, 14.362], [8.025, 13.645, 12.725], [10.35, 11.375, 10.53], [5.998, 12.797, 6.188], [6.712, 2.165, 2.945], [1.548, 11.606, 4.483], [12.387, 0.617, 1.141], [8.796, 9.861, 8.542], [2.331, 13.082, 0.664], [10.595, 2.012, 7.236], [3.583, 7.442, 12.977], [12.459, 1.235, 5.122], [8.661, 0.138, 5.898]], "Se": [[0.131, 5.72, 14.509], [6.039, 4.725, 7.765], [10.557, 8.446, 13.97], [3.911, 2.209, 1.775], [8.622, 3.096, 4.898], [8.697, 7.227, 6.106], [11.019, 0.428, 9.239], [9.698, 12.349, 6.649], [1.362, 7.919, 11.562], [12.99, 8.141, 2.33], [5.278, 2.672, 5.079], [12.202, 7.745, 10.934], [4.391, 0.838, 7.767], [4.923, 9.302, 4.778], [8.373, 10.826, 13.096], [6.685, 4.446, 1.845], [11.81, 9.136, 7.268], [8.665, 1.682, 11.904]], "Te": [[0.119, 1.812, 9.975], [1.773, 8.97, 0.81], [5.366, 3.115, 13.119], [14.26, 0.256, 13.515], [2.858, 12.576, 10.7], [1.15, 8.411, 5.163], [9.422, 6.368, 2.433], [13.975, 11.168, 12.473], [10.704, 13.101, 14.261], [12.259, 5.272, 5.335], [6.389, 11.197, 9.483], [13.856, 12.537, 2.238], [10.251, 10.473, 2.901], [0.195, 2.544, 2.025], [8.333, 7.531, 10.077], [11.193, 3.081, 0.092], [6.688, 7.165, 14.201], [2.043, 14.471, 4.773], [11.117, 4.288, 10.781], [9.854, 14.414, 3.286], [0.231, 2.472, 6.292], [13.721, 12.566, 7.486], [4.239, 6.04, 3.426], [4.643, 6.169, 10.54]]}}, "structure_relaxed_by_dft": {"cubic_cell_side_angstrom": 14.732, "positions_angstrom": {"Ge": [[11.763, 6.594, 1.154], [1.212, 8.598, 7.975], [0.661, 4.057, 4.119], [8.819, 8.844, 1.019], [3.173, 3.592, 3.686], [0.835, 7.067, 2.359], [12.272, 7.21, 8.837], [14.089, 2.967, 12.505], [11.071, 1.936, 12.195], [7.712, 3.332, 9.415], [14.076, 10.198, 8.416], [12.662, 13.588, 12.037], [14.642, 8.125, 13.913], [13.004, 10.226, 10.661], [11.553, 12.877, 8.393], [2.023, 0.649, 2.193], [7.022, 5.462, 5.777], [6.679, 4.454, 11.516], [3.522, 12.02, 2.591]], "Sb": [[2.093, 2.956, 12.889], [2.531, 14.126, 8.217], [5.089, 10.187, 1.363], [3.447, 11.753, 6.718], [2.895, 5.065, 14.703], [5.26, 13.842, 3.555], [5.009, 13.889, 14.262], [8.562, 5.441, 13.259], [11.853, 12.825, 4.139], [0.414, 5.614, 10.981], [6.223, 0.955, 10.004], [7.356, 10.579, 4.782], [2.946, 6.352, 5.882], [12.974, 3.604, 8.597], [5.154, 7.986, 6.847], [3.978, 0.539, 11.917], [12.605, 10.164, 0.938], [3.596, 9.69, 8.66], [10.753, 3.651, 3.801], [4.375, 11.183, 13.475], [8.38, 13.683, 9.963], [7.147, 12.04, 2.205], [14.607, 6.073, 8.201], [9.927, 5.794, 8.608], [2.74, 4.054, 10.269], [10.756, 7.827, 4.755], [6.576, 9.798, 12.172], [7.875, 3.029, 0.075], [8.201, 13.721, 12.892], [10.666, 11.503, 10.533], [6.085, 12.864, 6.135], [6.621, 2.312, 3.459], [1.527, 11.748, 4.422], [12.365, 0.754, 0.959], [9.061, 9.86, 8.725], [2.279, 13.298, 0.537], [10.612, 1.943, 7.34], [3.711, 7.465, 13.251], [12.376, 1.423, 5.057], [8.715, 0.011, 6.019]], "Se": [[0.289, 5.79, 0.153], [6.246, 4.676, 7.976], [10.812, 8.377, 14.331], [3.881, 2.169, 1.819], [8.549, 3.363, 5.323], [8.798, 7.264, 6.482], [11.498, 0.379, 9.228], [9.869, 12.478, 6.658], [1.455, 7.931, 11.827], [13.143, 8.192, 2.654], [4.863, 2.942, 5.272], [12.486, 7.956, 11.142], [4.717, 0.841, 7.922], [5.156, 9.201, 4.551], [8.635, 10.912, 13.191], [6.679, 4.442, 2.016], [12.086, 9.164, 7.432], [8.627, 1.714, 12.134]], "Te": [[0.164, 2.085, 10.064], [1.758, 9.144, 0.862], [5.371, 3.168, 13.418], [14.341, 0.413, 13.603], [2.787, 12.928, 10.723], [1.183, 8.493, 5.316], [9.348, 6.572, 2.632], [14.207, 11.399, 12.63], [10.821, 13.379, 14.114], [12.277, 5.474, 5.327], [6.671, 11.383, 9.615], [13.978, 12.675, 2.241], [10.424, 10.811, 2.661], [0.142, 2.479, 1.918], [8.632, 7.615, 10.38], [11.271, 3.133, 14.718], [6.774, 7.285, 14.475], [1.959, 14.579, 4.704], [11.378, 4.423, 11.046], [9.746, 14.715, 3.317], [0.036, 2.465, 6.264], [13.946, 12.562, 7.32], [3.879, 6.115, 3.216], [4.733, 6.228, 10.816]]}}, "run_times": ["melt and quench on a learned NEP in LAMMPS, and an anneal on PET-MAD-S 1.6, 6 runs (99 to 101 atoms): 716 to 1,007 s each on 4 vCPUs (AMD EPYC, Intel Xeon).", "r²SCAN+rVV10 relaxation in VASP, 6 runs (99 to 101 atoms): 645 to 1,759 s each on 16 vCPUs (AMD EPYC, Intel Xeon).", "a step, with no result, 4 runs: 105 to 6,996 s each on 16 vCPUs (AMD EPYC, Intel Xeon).", "r²SCAN+rVV10 elastic constants in VASP, 6 runs (99 to 101 atoms): 921 to 1,729 s each on 16 vCPUs (AMD EPYC, Intel Xeon).", "HSE06 levels in VASP, 4 runs (99 to 101 atoms): 154 to 231 s each on 16 vCPUs (AMD EPYC, Intel Xeon).", "r²SCAN optical spectrum in VASP, 4 runs (99 to 101 atoms): 444 to 1,294 s each on 16 vCPUs (AMD EPYC, Intel Xeon)."]}